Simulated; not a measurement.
{"formula": "ZrTi4Ga2", "space_group": "Cmmm", "property": "plasma frequency and Fermi velocity", "method": {"name": "r²SCAN", "program": "The DFT code and BoltzTraP2 26.3.1", "known_error": "In our tests on 28 metals, its plasma frequencies missed the measured ones by 13% in the median and were mostly too high, most of all in the magnets Fe and FeSn, at 1.7 and 2.6 times the measured."}, "notes": ["BoltzTraP2 interpolated the bands from 1050 irreducible k-points. The sums over the Fermi surface are at 300 K, without spin–orbit coupling. The plasma frequency is Drude's, unscreened. All electrons are taken to have one mean free path λ, which isn't calculated. Correlations that make electrons heavier are left out.", "These are the figures of the magnetic order that is given, and can change much with that order."], "caution": "The crystal's structure or ground state is in some doubt; see the notes after the results.", "values": {"plasma_frequency_eV": 2.93, "rms_fermi_velocity_1e5_m_per_s": 3.02, "resistivity_times_mean_free_path_1e-16_ohm_m2": 18.5, "lowest_plasma_frequency_eV": 1.78, "highest_plasma_frequency_eV": 3.92, "resistivity_times_mean_free_path_along_best_axis_1e-16_ohm_m2": 10.4, "resistivity_times_mean_free_path_along_worst_axis_1e-16_ohm_m2": 53.9}, "structure": {"cell": {"a": 4.089, "b": 16.806, "c": 3.607}, "sites": [["Zr", "2a", 0, 0, 0], ["Ti", "4i", 0, 0.3114, 0], ["Ti", "4j", 0, 0.1766, 0.5], ["Ga", "4j", 0, 0.4292, 0.5]], "relaxed_in": "r²SCAN", "starting_structure": "a calculated one from the Alexandria database"}, "ground_state": {"method": "r²SCAN", "program": "dft", "energy_above_hull_meV_per_atom": 84, "magnetic_order": "antiferromagnetic"}, "notes_on_the_results": {"notes": ["The plasma frequency is 3.92 eV along c, 2.68 along a and 1.78 along b, with a root mean square of 2.93. On their own k-mesh, these sums have 0.64 states per eV and atom at the Fermi level.", "The resistivity times λ is 10.4 × 10⁻¹⁶ Ω m² along c, 20.9 along a and 53.9 along b, with a harmonic mean of 18.5.", "The remaining notes are on the crystal's structure and ground state.", "Only some starts reach its moments, and DFT often gives such a metal moments that the real one lacks, so this one's may not be real."]}, "run_times": {"this_property": ["r²SCAN single point with band energies, 8 runs (14 atoms, 400 k-points, spin-polarised): from 26 s (bands at 166 k-points) to 93 s (bands at 320 k-points) on 16 vCPUs, summing to 7.0 min.", "BoltzTraP2, band interpolation and Boltzmann transport, 4 runs (14 atoms, 26 bands): from 6 s (70 irreducible k-points) to 13 s (1,050 irreducible k-points) on 4 vCPUs (AMD EPYC), summing to 31 s.", "Together these used 1.9 vCPU-hours."]}}